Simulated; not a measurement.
{"formula": "CdCl2", "space_group": "R-3m", "property": "relaxed structure and formation energy", "method": {"name": "r²SCAN+rVV10", "program": "dft", "known_error": "On layered crystals in our tests, it missed measured formation enthalpies by 0.08 eV per atom and volumes by 1.9% on average. Its competing phases and elements may have used any of our builds. Put on one zero, their energies agreed within 0.13 meV per atom in nine of ten, but about one magnetic run in fifty ended in another state."}, "notes": ["A learned potential took the relaxation's first steps, and DFT finished it. No distortion of lower symmetry was looked for, except any that an order of spins or orbitals brings, so the crystal may be unstable against one.", "The hull is built from a list of measured and predicted phases of these elements, in the same method. Most of those were relaxed by a learned potential and then loosely by DFT, which in a few left the potential's cell as it was.", "The formation energy is relative to hcp Cd and Cl₂ molecules.", "The gap of a halide in r²SCAN+rVV10 is typically 25 to 35% too narrow, by our tests."], "structure": {"cell": {"a": 3.833, "c": 17.45}, "sites": [["Cd", "3a", 0, 0, 0], ["Cl", "6c", 0, 0, 0.2511]], "relaxed_in": "r²SCAN+rVV10", "before_relaxation": {"source": "a measured one from the Crystallography Open Database", "space_group": "R-3m", "cell": {"a": 3.853, "c": 17.458}, "sites": [["Cd", "3a", 0, 0, 0], ["Cl", "6c", 0, 0, 0.25]]}}, "values": {"formation_energy_eV_per_atom": -1.429, "energy_above_hull_meV_per_atom": 0, "cohesive_energy_eV_per_atom": 2.75, "band_gap_eV": 4.11, "gap_is_direct": false, "least_direct_gap_eV": 4.33, "density_g_per_cm3": 4.11, "volume_Å3_per_atom": 24.67, "magnetic_order": "none", "dimensions_of_bonding": 2, "is_polar": false, "nearest_neighbours_Å": {"Cd–Cl": 2.64}, "neighbours": {"Cd": "6 Cl at 2.64 Å [CdCl₆ octahedron, angles 87 to 93°]", "Cl": "3 Cd at 2.64 Å"}, "shortest_distances_of_other_pairs_Å": {"Cd–Cd": 3.83}, "lowest_mixture_of_other_formulas": [{"formula": "Cd13Cl28", "space_group": "Cm", "share_of_atoms": 0.911, "formation_energy_eV_per_atom": -1.336, "structure_is_by_analogy": true}, {"formula": "CdCl", "space_group": "I4/mmm", "share_of_atoms": 0.089, "formation_energy_eV_per_atom": -1.004, "structure_is_by_analogy": true}], "energy_above_that_mixture_meV_per_atom": -123}, "measured": ["Measured at an unlisted temperature: a = 3.853 Å and c = 17.458 Å (Zeitschrift für Kristallographie 74, 546, 1930; COD 1011332). Cells that old were often given in kX units, and so may be 0.2% too short. The relaxed volume is 1.1% smaller. In the measured cell, the relaxed fractional coordinates put every atom within 0.02 Å of its measured place.", "The measured enthalpy of formation is −1.35 eV per atom, at 298 K, taken here to be of the form with space group R-3m (quoted by Stevanović et al., Physical Review B, 2012).", "The measured heat capacity is 24.9 J/(K·mol of atoms), at 298 K (quoted by the CRC Handbook of Chemistry and Physics, 2000).", "The measured standard entropy is 38.43 J/(K·mol of atoms), at 298 K (quoted by the CRC Handbook of Chemistry and Physics, 2000).", "A measured enthalpy of formation is usually for about 298 K, and from the elements in their standard states. It includes zero-point motion and the heat that the compound and its elements take up from 0 K, which a calculated formation energy leaves out.", "Measured: band gap 6.4 eV (single crystal, near-normal-incidence reflectance).", "Measured: cohesive energy 2.57 eV per atom (heats of formation).", "Measured: cohesive energy 177.6 kcal/mol, or 2.567 eV per atom (298 K).", "Measured: cohesive energy 2.53 eV per atom.", "Measured: density 4 g/cm³ (298 K).", "Measured: density 4.08 g/cm³.", "Measured: density 4.05 g/cm³ (298 K).", "Measured: formation enthalpy -392 kJ/mol (trigonal).", "Measured: formation enthalpy -391.5 kJ/mol (298 K).", "Measured: formation enthalpy -391.5 kJ/mol (C19, 298.15 K).", "Measured: volume 24.94 Å³/atom (diffraction)."], "notes_on_the_results": {"notes": ["Through its 6 Cl, Cd shares edges with 6 Cd.", "The strongest bonds, judged by their lengths, form layers, and the shortest contact between those is Cl–Cl at 3.68 Å.", "The relaxed crystal is itself among the listed phases, one from the Materials Project, and the Materials Project or the COD lists a sample in its space group.", "No moments survive from a start with parallel spins.", "The band gap is indirect, from the zone-boundary point k = (0, 0.5, 1) to Γ. The least direct gap lies at Γ. Here k is in the reciprocal axes of the conventional cell."]}, "run_times": {"relaxation_and_ground_state": ["r²SCAN+rVV10 single point (3 atoms, 108 k-points, spin-polarised): 4 s on 4 vCPUs (AMD EPYC).", "r²SCAN+rVV10 relaxation, 2 runs (3 atoms): 6 s (108 k-points, 6 steps) and 7 s (500 k-points, 3 steps) on 4 vCPUs (AMD EPYC).", "r²SCAN+rVV10 single point with band energies, 2 runs (3 atoms, 196 k-points): 4 s (bands at 9 k-points) and 6 s (bands at 98 k-points) on 4 vCPUs (AMD EPYC).", "Together these used 1.8 vCPU-minutes."]}}